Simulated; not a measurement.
{"formula": "Y4C7", "space_group": "P2_1/c", "property": "point defect", "of": {"defect": "P on C's site", "site": ["C", "2a", 0, 0, 0]}, "method": {"name": "HSE06 supercell at one k-point, with the atoms relaxed from where r²SCAN left them after a search in PBEsol, and corrected for its size, with r²SCAN's changes of energy in a larger supercell of 220 atoms", "program": "VASP 6.6.1, with our DFT code for the band gap and the permittivities, and pydefect 0.10.1 for the correction", "known_error": "Twenty donors' levels were 0.13 eV from measured ones on average, but the eight deeper than 0.1 eV were 0.3 off and the worst 1.2; those tests had no larger supercell, no relaxation in the hybrid and no host whose gap r²SCAN closes."}, "notes": ["A shallow level's depth isn't the hybrid's own, since the model takes its mass and permittivity from the study in r²SCAN."], "caution": "Some of these results are doubtful; see the notes after them.", "structure": {"cell": {"a": 3.712, "b": 13.71, "c": 6.471, "beta": 104.61}, "sites": [["Y", "4e", 0.0542, 0.1632, 0.1605], ["Y", "4e", 0.3675, 0.0553, 0.7397], ["C", "2a", 0, 0, 0], ["C", "4e", 0.2667, 0.6049, 0.0495], ["C", "4e", 0.3805, 0.6964, 0.0472], ["C", "4e", 0.4674, 0.2162, 0.9237]], "relaxed_in": "r²SCAN", "starting_structure": "a calculated one from the Materials Project"}, "values": {"host_band_gap_eV": 0.32, "stable_charges": [1, 0], "transition_levels": [{"charges": "+1/0", "above_valence_band_eV": 0.32, "below_conduction_band_eV": 0.0, "kind": "shallow donor"}]}, "ground_state": {"method": "r²SCAN", "program": "our DFT code", "energy_above_hull_meV_per_atom": 0, "magnetic_order": "none"}, "notes_on_the_results": {"notes": ["Charges from +1 to −1 were calculated, in a supercell of 110 atoms whose images lie 11.0 Å apart. There, at one mean-value k-point, away from Γ, VASP relaxed 35 defect structures with PBEsol, and then, with r²SCAN, the best at each charge that the defect held. A relaxation stops, often at its first step in the second functional, once it is predicted to gain under 4 meV more in the first or 8 meV in the second, and that gain is counted. One that runs out of steps may have up to 50 meV left. The size correction (after Kumagai and Oba) uses a static permittivity of 25 to 53 by axis, from our DFT code's perturbation theory with r²SCAN. That functional gives this crystal next to no gap, so the permittivity is a rough one, from a coarse k-mesh that avoids the points of high symmetry. Each of three sites of C had its own search through the charges. The numbers here are for the site C1, on which the defect costs least in r²SCAN, to within 0.05 eV, at a charge of +1. Of the four sites that C has, only three were calculated.", "VASP then relaxed the perfect cell and two of the defect's structures in HSE06, on the same lattice. The perfect cell's atoms moved by up to 0.02 Å, which gained 0.07 eV, and the defect's structures were given the same moves beforehand. The valence-band top is the perfect cell's highest level, moved by r²SCAN's step from its k-point to the true top. The gap of 0.32 eV is HSE06's by our DFT code on r²SCAN's structure, plus the 0.02 eV by which relaxing widened it at the cell's k-point.", "With r²SCAN, VASP also relaxed the states that are stable or nearly so in a larger supercell, of 220 atoms whose images lie 14.8 Å apart, and corrected them likewise. That changed their energies by −0.02 eV at +1. HSE06 wasn't run in that cell, and its energies at those charges are given the same changes.", "As the Fermi level rises through the gap, the defect's charge goes from +1 to 0. (+1/0) is shallow: no deeper state of its electron was found, and a hydrogen-like model with a calculated band mass of 0.24 free-electron masses binds it by under 0.01 eV. No negative state was found to be stable in the gap.", "Counting from the valence-band top, the study from r²SCAN's energies, in HSE06's gap of 0.30 eV on r²SCAN's structure, has (+1/0) shallow, under 0.01 eV from the conduction-band bottom by a hydrogen-like model.", "At a charge of +1, it has 6 Y at 2.69 to 2.79 Å, where C had 6 Y at 2.44 to 2.63 Å.", "In HSE06 some of the charge is in a band at a charge of 0, so that state is left out.", "The defect's own relaxation in HSE06 gained 0.04 eV at +1.", "At a charge of −1 the extra electrons spread widely from each of the search's usual starting structures that settled in PBEsol, whose conduction band lies too low. So three distorted starting structures were relaxed again at a k-point where that band lies 0.46 eV higher. None gave a settled structure with those electrons localised in the gap. A DX centre isn't ruled out.", "The levels on the other sites are only for information, and are from r²SCAN's energies in the first supercell, counted from HSE06's valence-band top. On C4 it costs 3.23 eV more in mid-gap, and has (+1/0) shallow, under 0.01 eV from the conduction-band bottom by a hydrogen-like model. On C3 it costs 4.42 eV more in mid-gap, and has (+1/−1) at 0.27 eV.", "These further numbers aren't settled. A state at a charge of 0 isn't counted, since some of the charge is in a band. If it is counted, then by HSE06's own states, at +1 and 0, (+1/0) lies 0.57 eV inside the conduction band. The energy of so spread an electron depends on the cell. At its one k-point, the perfect crystal's lowest empty level lies 0.72 eV above the conduction-band bottom, and the electron gains up to 0.08 eV by exchange with itself.", "With so narrow a gap in r²SCAN the bands are far from parabolic, so the band mass is rough, and so is a shallow level's depth. Only the nearest neighbours are listed, so longer bonds may be left out. An element's sites are numbered in the order in which the structure lists them.", "Another form of this crystal is 4 meV per atom lower, so this one may be unstable to a distortion that this supercell can't hold.", "The remaining notes are on the crystal's structure and ground state.", "The ground state's bands, in r²SCAN, touch or overlap only slightly, and that functional can close a real gap."]}, "run_times": {"this_property": ["Our DFT code, r²SCAN single point (22 atoms, 30 k-points): 10 s on 4 vCPUs (AMD EPYC).", "Our DFT code, r²SCAN single point (22 atoms, 120 k-points): 8 s on 16 vCPUs (AMD EPYC).", "Our DFT code, r²SCAN single point with band energies, 3 runs (22 atoms): from 8 s (72 k-points, bands at 4 k-points) to 21 s (80 k-points, bands at 149 k-points) on 16 vCPUs (AMD EPYC), summing to 39 s.", "Our DFT code, HSE06 single point with band energies, 2 runs (22 atoms, 56 k-points): 4.2 min (bands at 5 k-points) and 4.7 min (bands at 3 k-points) on 16 vCPUs (AMD EPYC).", "Our DFT code, r²SCAN DFPT permittivity and Born charges with their ground state (22 atoms, 24 k-points): 1.9 min on 16 vCPUs (AMD EPYC).", "Our DFT code, r²SCAN DFPT Γ-point phonons with their ground state (22 atoms, 24 k-points): 13 min on 16 vCPUs (AMD EPYC).", "pydefect, finite-size charge corrections, 35 runs: 2 to 4 s each on 4 vCPUs, summing to 97 s.", "Its runs, timed or not, include those on the perfect crystal, and the semilocal search for the defect's structures."]}}